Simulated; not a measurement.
{"formula": "YBe3As3", "space_group": "R-3", "property": "spin–orbit splittings at the band edges", "method": {"name": "r²SCAN with spin–orbit coupling", "program": "dft", "known_error": "In our tests on 11 semiconductors with no atom heavier than tellurium, r²SCAN's split-off energies were typically 5% under the measured ones (in Carrier and Wei, arXiv:cond-mat/0403409), while its gaps are usually too narrow, and its spin splittings have had only one test against measurement (Sakano et al., arXiv:1205.3005)."}, "notes": ["The bands, and so the gap, were made self-consistent with spin–orbit coupling, with no atom moved.", "The crystal has an inversion, which with time reversal keeps every level twofold, so no band's spins are split.", "Coordinates of k are in the reciprocal axes of the conventional cell."], "caution": "The crystal's structure or ground state is in some doubt; see the notes after the results.", "values": {"r²SCAN_gap_without_the_coupling_eV": 0.49, "r²SCAN_gap_with_the_coupling_eV": 0.38, "valence_top_at": "Γ", "conduction_bottom_at": "zone-boundary point k = (0.5, 0, 0.5)", "valence_split_off_energy_eV": 0.33, "valence_spin_splitting_meV": 0, "valence_spin_splitting_coefficient_α_eV_Å": 0, "conduction_spin_splitting_meV": 0, "conduction_spin_splitting_coefficient_α_eV_Å": 0}, "structure": {"cell": {"a": 6.623, "c": 19.808}, "sites": [["Y", "6c", 0, 0, 0.1663], ["Be", "18f", 0.0007, 0.3302, 0.9581], ["As", "18f", 0.0009, 0.3292, 0.409]], "relaxed_in": "r²SCAN", "starting_structure": "a calculated one from the Alexandria database"}, "ground_state": {"method": "r²SCAN", "program": "dft", "energy_above_hull_meV_per_atom": 0, "magnetic_order": "none"}, "notes_on_the_results": {"notes": ["Without the coupling, the valence edge at Γ has three levels within 178 meV. With it, the second pair of levels there lies 92 meV lower than the first, and the third 415 meV lower. That fits one threefold level which the crystal field has split, with a split-off energy of 333 meV, though the levels' orbitals weren't examined.", "Without the coupling, the conduction edge isn't a threefold level that lies clear of the other bands, so it gets no split-off energy.", "The remaining notes are on the crystal's structure and ground state.", "In r²SCAN, a gap as narrow as this crystal's is often half the real one, or less."]}, "run_times": {"this_property": ["r²SCAN+SOC single point with band energies (14 atoms, 4×4×4 k-mesh, with a search for the band edges over many further k-points): 6 s on 16 vCPUs (AMD EPYC)."]}}